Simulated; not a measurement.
{"formula": "PtSeCl", "space_group": "P4_2/mmc", "property": "band gap", "method": {"name": "HSE06, without phonons or spin–orbit coupling, but for the values that name the coupling", "program": "dft", "known_error": "In our tests HSE06 closed several narrow gaps, of up to 0.3 eV, and an optical one of 0.75 eV. A zero can also be false where the real crystal has a lower symmetry."}, "notes": ["The calculation keeps the crystal's symmetry, so it could miss a gap that needs orbitals or charges to order, or atoms to pair."], "structure": {"cell": {"a": 7.193, "c": 5.448}, "sites": [["Pt", "4j", 0.2508, 0, 0], ["Se", "4l", 0.2253, 0, 0.5], ["Cl", "4k", 0.2278, 0.5, 0.5]], "relaxed_in": "r²SCAN", "starting_structure": "a calculated one, made by putting other elements into a structure from the Materials Project or the Crystallography Open Database and relaxing it with the learned potential PET-OMat"}, "values": {"band_gap_eV": 0.0, "band_gap_with_spin_orbit_eV": 0.0}, "ground_state": {"method": "r²SCAN", "program": "dft", "energy_above_hull_meV_per_atom": 0, "band_gap_eV": 0.0, "band_gap_with_spin_orbit_eV": 0.0, "magnetic_order": "none"}, "notes_on_the_results": {"notes": ["When HSE06 is made self-consistent with spin–orbit coupling, there is still no gap."]}, "run_times": {"this_property": ["HSE06 single point with band energies (12 atoms, 54 k-points, bands at 7 k-points): 38 s on 16 vCPUs (Intel Xeon).", "HSE06 single point (12 atoms, 54 k-points): 24 s on 16 vCPUs (Intel Xeon).", "r²SCAN+SOC single point with band energies (12 atoms, 96 k-points, with a search for the band edges over many further k-points): 20 s on 16 vCPUs (Intel Xeon).", "HSE06+SOC single point with band energies (12 atoms, 54 k-points, bands at 3 k-points): 3.2 min on 32 vCPUs (Intel Xeon).", "Together these used 2.1 vCPU-hours."]}}